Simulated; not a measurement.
{"formula": "NaBi(SO4)2", "space_group": "P2_1/m", "property": "relaxed structure and formation energy", "method": {"name": "r²SCAN", "program": "dft", "known_error": "On oxides and halides in our tests, it missed measured formation enthalpies by 0.07 eV per atom and volumes by 1% on average. Its competing phases and elements may have used any of our builds. Put on one zero, their energies agreed within 0.13 meV per atom in nine of ten, but about one magnetic run in fifty ended in another state."}, "notes": ["A learned potential took the relaxation's first steps, and DFT finished it. No distortion of lower symmetry was looked for, except any that an order of spins or orbitals brings, so the crystal may be unstable against one.", "The values with spin–orbit coupling rest on a further run, with no atom moved. All the others leave it out. In our tests on four compounds of Pb, formation energies lay 0.12 eV per atom below measured enthalpies on average without the coupling, and 0.03 below with it.", "The hull is built from a list of measured and predicted phases of these elements, in the same method. Most of those were relaxed by a learned potential and then loosely by DFT, which in a few left the potential's cell as it was.", "Without spin–orbit coupling, which lowers free atoms of Tl, Pb, Bi and Po, the cohesive energy is too high.", "A label such as S1 counts that element's sites, in the structure's order.", "Our list of phases has no other structure of this formula, so none was compared.", "With spin–orbit coupling a gap in r²SCAN is usually too narrow, so it needn't be nearer the real one than the gap without."], "values": {"formation_energy_eV_per_atom": -1.642, "energy_above_hull_meV_per_atom": 0, "cohesive_energy_eV_per_atom": 4.31, "band_gap_eV": 4.94, "gap_is_direct": false, "least_direct_gap_eV": 5.01, "density_g_per_cm3": 4.44, "volume_Å3_per_atom": 13.21, "magnetic_order": "none", "formation_energy_with_spin_orbit_eV_per_atom": -1.593, "band_gap_with_spin_orbit_eV": 3.88, "least_direct_gap_with_spin_orbit_eV": 3.88, "dimensions_of_bonding": 3, "is_polar": false, "nearest_neighbours_Å": {"S–O": 1.45, "Bi–O": 2.35, "Na–O": 2.38}, "neighbours": {"Na": "8 O at 2.38 to 2.68 Å", "Bi": "8 O at 2.35 to 2.69 Å", "S1 and S2": "4 O at 1.45 to 1.51 Å", "O1, O5 and O6": "1 S at 1.47 to 1.50 Å, 1 Na at 2.38 to 2.59 Å and 1 Bi at 2.39 to 2.65 Å", "O2": "1 S at 1.49 Å, 1 Bi at 2.35 Å (S–O–Bi 131°) and 1 Na at 2.68 Å", "O3": "1 S at 1.45 Å and 2 Na at 2.50 and 2.59 Å", "O4": "1 S at 1.51 Å and 2 Bi at 2.47 and 2.69 Å"}, "shortest_distances_of_other_pairs_Å": {"Bi–S": 3.01}, "lowest_mixture_of_other_formulas": [{"formula": "Bi2(SO4)3", "space_group": "C2/c", "share_of_atoms": 0.708, "formation_energy_eV_per_atom": -1.469, "structure_is_from": "the Materials Project"}, {"formula": "Na2SO4", "space_group": "Fddd", "share_of_atoms": 0.292, "formation_energy_eV_per_atom": -1.969, "structure_is_from": "the Materials Project"}], "energy_above_that_mixture_meV_per_atom": -27}, "structure": {"cell": {"a": 4.736, "b": 7.09, "c": 9.497, "beta": 96.14}, "sites": [["Na", "2e", 0.1517, 0.25, 0.3313], ["Bi", "2e", 0.1417, 0.25, 0.8169], ["S", "2e", 0.6502, 0.25, 0.0798], ["S", "2e", 0.664, 0.25, 0.5814], ["O", "2e", 0.3426, 0.25, 0.0885], ["O", "2e", 0.3575, 0.25, 0.6056], ["O", "2e", 0.6833, 0.25, 0.4304], ["O", "2e", 0.6897, 0.25, 0.9244], ["O", "4f", 0.1901, 0.5839, 0.345], ["O", "4f", 0.2101, 0.5828, 0.8518]], "relaxed_in": "r²SCAN", "before_relaxation": {"source": "a guess, made by putting other elements into another crystal's structure, and relaxing or resizing it with learned potentials", "space_group": "P2_1/m", "cell": {"a": 4.733, "b": 7.096, "c": 9.594, "beta": 96.18}, "sites": [["Na", "2e", 0.1572, 0.25, 0.3318], ["Bi", "2e", 0.1329, 0.25, 0.819], ["S", "2e", 0.6529, 0.25, 0.0825], ["S", "2e", 0.6597, 0.25, 0.5852], ["O", "2e", 0.3452, 0.25, 0.0913], ["O", "2e", 0.353, 0.25, 0.6079], ["O", "2e", 0.6838, 0.25, 0.4361], ["O", "2e", 0.6917, 0.25, 0.9285], ["O", "4f", 0.1947, 0.5841, 0.3409], ["O", "4f", 0.2067, 0.5831, 0.8494]]}}, "notes_on_the_results": {"notes": ["Through its 8 O, Na shares edges with 2 Bi and 2 S, and corners with 2 Na, 2 Bi and 4 S. Through its 8 O, Bi shares edges with 2 Na and 2 S, and corners with 2 Na, 2 Bi and 4 S. Through its 4 O, S1 shares edges with 1 Na and 1 Bi, and corners with 1 Na and 3 Bi. Through its 4 O, S2 shares edges with 1 Na and 1 Bi, and corners with 3 Na and 1 Bi.", "The formation energy is relative to bcc Na, rhombohedral Bi, orthorhombic S₈ and O₂ molecules.", "The relaxed crystal is itself among the listed phases, one built by analogy with a form of NaErS₂O₈.", "No moments survive from a start with parallel spins.", "The band gap is indirect, from a point near k = (0.48, 0.42, 0.09) to the zone-boundary point k = (0.5, 0, 0). The least direct gap lies at the zone-boundary point k = (0.5, 0, 0). Here k is in the reciprocal axes of the conventional cell.", "Without spin–orbit coupling, a wide gap in r²SCAN of an oxide of Bi is typically within about 10% of the measured edge of absorption."]}, "run_times": {"relaxation_and_ground_state": ["The learned potential PET-MAD, first guess at the structure, which DFT may not use (24 atoms): 14 s on 4 vCPUs (Intel Xeon).", "r²SCAN single point, 2 runs (24 atoms): 7 s (24 k-points) and 24 s (30 k-points, spin-polarised) on 4 vCPUs.", "r²SCAN single point (24 atoms, 140 k-points): 24 s on 16 vCPUs (Intel Xeon).", "r²SCAN relaxation (24 atoms, 30 k-points, 6 steps): 9 s on 16 vCPUs (AMD EPYC).", "r²SCAN single point with band energies, 3 runs (24 atoms, 30 k-points): from 10 s (bands at 37 k-points) to 24 s (bands at 44 k-points) on 16 vCPUs (Intel Xeon), summing to 54 s.", "r²SCAN+SOC single point with band energies, 2 runs (24 atoms, 24 k-points): 10 s (bands at 15 k-points) and 20 s (with a search for the band edges over many further k-points) on 16 vCPUs.", "Together these used 34 vCPU-minutes."]}}